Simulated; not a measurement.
{"formula": "AlAs", "space_group": "F-43m", "property": "a dopant's or impurity's charge states, levels and formation energy", "of": {"defect": "interstitial F"}, "series": ["Guests between the atoms in AlAs (F-43m)", "F between the atoms in different crystals"], "results": {"r²SCAN": {"method": {"name": "r²SCAN supercell at one k-point, searched from several starting structures in PBEsol, corrected for its size, and set against HSE06's band edges, with the energies of the states that are stable or nearly so from a larger supercell of 128 atoms", "program": "VASP 6.6.1 for the supercells and the alignment of the band edges, and our DFT code for the host's permittivities, gap in HSE06 and competing phases, with our own scripts for the search, the relaxations and the size correction", "known_error": "As it's run here, against 10 measured levels of interstitials (all in Si or Ge), this method was 0.08 eV off on average, or 7% of the gap (18% at worst), where guessing mid-gap is 27% off. Any that it didn't find in the gap (2) count as at its edge. That passed our mark. The tests of the method as it's run here weren't blind: the calculation, and our rules for which values count, were refined after results on those cases had been seen, though nothing was fitted to them. Formation energies were checked only for 8 interstitial 3d metals in Si, and were 0.43 eV (16%) from measured ones on average, and mostly too low.", "formation_energies": "They are VASP's, all raised by 0.05 eV, which is our DFT code's difference from it on single points at a charge of −1, each with its own elements. That is because VASP's PAW files here are lighter."}, "values": {"host_band_gap_in_HSE06_eV": 2.09, "stable_charges": [1, -1], "transition_levels": [{"charges": "+1/-1", "above_valence_band_eV": 0.42, "below_conduction_band_eV": 1.67}], "formation_energy_with_fermi_level_at_valence_band_top_eV": {"+1": 2.03, "-1": 2.87}, "formation_energy_with_fermi_level_in_mid_gap_eV": 1.82, "growth_for_these_energies": {"favours_the_defect": "most", "chemical_potentials_from_elements_at_0_K_eV": {"F": -4.75}, "in_equilibrium_with": ["elemental As", "solid AlF₃ from the Materials Project"]}}, "bader_charges": {"method": "Bader's partition of r²SCAN's density in our DFT code, on VASP's structures and spins, in units of e. They are usually much smaller than formal charges.", "by_the_cell's_charge": {"+1": {"guest": -0.88, "nearest_neighbours": [{"element": "Al", "count": 1, "mean_charge": 2.24, "in_the_perfect_crystal": 2.11}]}, "−1": {"guest": -0.99, "nearest_neighbours": [{"element": "Al", "count": 2, "mean_charge": 2.2, "in_the_perfect_crystal": 2.11}]}}}, "second_code": {"method": "Our DFT code repeated the stable states in r²SCAN as single points on VASP's structures and spins, with its own PAW files and its own energies of the elements. It then searched each for a lower electronic state, with the spin free and the atoms held. The structures, the band edges, any change in a larger supercell and any hydrogen-like estimate are taken from the first calculation, so those aren't checked.", "levels_above_valence_band": {"(+1/−1)": {"VASP_eV": 0.42, "dft_eV": 0.42, "difference_as_percent_of_the_gap": 0.1}}, "formation_energy_from_the_elements_in_mid_gap": {"VASP_eV": -2.98, "dft_eV": -2.93, "difference_as_percent": 1.7}, "search_by_charge": {"+1": "It found no state more than 0.05 eV lower.", "−1": "It found no state more than 0.05 eV lower."}}}, "HSE06": {"method": {"name": "HSE06 supercell at one k-point, with the atoms relaxed from where r²SCAN left them after a search in PBEsol, and corrected for its size, with r²SCAN's changes of energy in a larger supercell of 128 atoms", "program": "Our DFT code, after the semilocal runs in VASP 6.6.1, with our own scripts for the search, the relaxations and the size correction", "known_error": "As it's run here, against 9 measured levels of interstitials (all in Si or Ge), this method was 0.13 eV off on average, or 12% of the gap (28% at worst), where guessing mid-gap is 26% off. Any that it didn't find in the gap (2) count as at its edge. That missed our pass mark, since it lacked over a fifth of the levels. It gave no value for 1 more. The tests of the method as it's run here weren't blind: the calculation, and our rules for which values count, were refined after results on those cases had been seen, though nothing was fitted to them."}, "values": {"host_band_gap_eV": 2.09, "stable_charges": [1, -1], "transition_levels": [{"charges": "+1/-1", "above_valence_band_eV": 0.43, "below_conduction_band_eV": 1.66}]}}, "DD-RSH-CAM": {"method": {"name": "DD-RSH-CAM supercell at one k-point, with the atoms relaxed from where r²SCAN left them after a search in PBEsol, and corrected for its size, with r²SCAN's changes of energy in a larger supercell of 128 atoms", "program": "Our DFT code, after the semilocal runs in VASP 6.6.1, with our own scripts for the search, the relaxations and the size correction", "known_error": "As it's run here, against 9 measured levels of interstitials (all in Si or Ge), this method was 0.23 eV off on average, or 20% of the gap (54% at worst), and mostly too high, where guessing mid-gap is 26% off. Any that it didn't find in the gap (2) count as at its edge. That missed our pass mark, since it lacked over a fifth of the levels. It gave no value for 1 more. The tests of the method as it's run here weren't blind: the calculation, and our rules for which values count, were refined after results on those cases had been seen, though nothing was fitted to them."}, "values": {"host_band_gap_eV": 2.23, "stable_charges": [1, -1], "transition_levels": [{"charges": "+1/-1", "above_valence_band_eV": 0.52, "below_conduction_band_eV": 1.72}]}}}, "agreement": "The functionals r²SCAN, HSE06 and DD-RSH-CAM agree that this defect can turn positive (a donor level) or negative (an acceptor level), and that it is stable at a charge of +1 and −1. A level counts here however deep it is, and needn't dope the crystal. The one level that can be compared is (+1/−1): r²SCAN, HSE06 and DD-RSH-CAM put it 20%, 21% and 23% of the way up their gaps, and differ by 3% of the gap. These results aren't independent: the hybrids start from r²SCAN's structures and spins, or from each other's, and try no other charge, and r²SCAN takes HSE06's band edges.", "formation_energy_from_the_elements_in_mid_gap": {"about": "The guest comes from its element at 0 K, and any atom that it replaces returns to its own, so no compound limits their chemical potentials. The Fermi level is in the middle of HSE06's gap, and each method has its own lowest charge there. The elements have r²SCAN's structures and magnetic orders in each method, but for weak moments and moves worth under 0.05 eV, and any change that r²SCAN found in a larger supercell is added in each. Unless it's noted otherwise, the r²SCAN and rev-vdW-DF2 values are VASP's, shifted by our DFT code's difference from it on single points in r²SCAN. The HSE06 value comes from the same code and supercells as its levels, with no dispersion forces. The rev-vdW-DF2 value comes from single points in VASP on r²SCAN's structures and spins, at each charge within 0.5 eV of the lowest in r²SCAN. HSE06's and rev-vdW-DF2's formation energies haven't been checked against measurements.", "r²SCAN": {"program": "VASP, shifted towards our DFT code", "charge": -1, "energy_eV": -2.93}, "HSE06": {"program": "our DFT code", "charge": -1, "energy_eV": -2.72, "by_charge_with_fermi_level_at_valence_band_top_eV": {"+1": -2.54, "−1": -1.68}}, "rev-vdW-DF2": {"program": "VASP, shifted towards our DFT code", "charge": -1, "energy_eV": -2.94}, "agreement": {"on_the_sign": "they agree", "spread_eV": 0.22, "spread_as_percent_of_the_mean_size": 8}}, "explaining_quantities": {"about": "These are for the first supercell, and the charges that came out stable, except those whose energy is only an estimate. Each functional relaxes from the last one's structure, and stops once it's predicted to gain under 8 meV more (16 in r²SCAN, after its first step), so distances may be a few hundredths of an Å off its own minimum, or still the last one's. One k-point can split bonds that should be equal, by as much as 6% for a soft centre in a narrow gap, and so a splitting of that size doesn't show a real distortion. A guest's move off its site may be false too. Orbitals are Kohn–Sham ones at the supercell's one k-point, which misses the band edges, and count from that functional's own valence-band top with no correction for the cell's charge, so they aren't transition levels. The nearest atoms needn't all be bonded.", "host_band_edges_on_r²SCAN's_structure_with_the_mean_potentials_aligned": {"r²SCAN": {"valence_band_top_eV": 0.0, "conduction_band_bottom_eV": 1.81}, "HSE06": {"valence_band_top_eV": -0.24, "conduction_band_bottom_eV": 1.85}}, "host_static_permittivity_in_r²SCAN_principal_values": [10.2, 10.2, 10.2], "r²SCAN": {"moments_and_shares": "within VASP's atomic spheres", "by_charge": {"+1": {"nearest_atoms_Å": {"Al": [1.75, 3.01], "As": [2.18, 2.95]}, "largest_move_of_a_host_atom_Å": 0.81, "the_cell's_moment_μB": 0, "highest_filled_orbital": {"eV": -0.22, "percent_on_the_guest": 0}, "lowest_empty_orbital": {"eV": 1.58, "percent_on_the_guest": 13}}, "-1": {"nearest_atoms_Å": {"Al": [1.91, 1.97, 2.58, 2.76]}, "largest_move_of_a_host_atom_Å": 0.38, "the_cell's_moment_μB": 0, "highest_filled_orbital": {"eV": -0.02, "percent_on_the_guest": 1}, "lowest_empty_orbital": {"eV": 2.41, "percent_on_the_guest": 0}}}}, "HSE06": {"moments_and_shares": "Hirshfeld's and Voronoi's, in our DFT code", "by_charge": {"+1": {"nearest_atoms_Å": {"Al": [1.74, 3.02], "As": [2.17, 2.96]}, "largest_move_of_a_host_atom_Å": 0.81, "the_cell's_moment_μB": 0, "highest_filled_orbital": {"eV": -0.27, "percent_on_the_guest": 0}, "lowest_empty_orbital": {"eV": 2.07, "percent_on_the_guest": 9}}, "-1": {"no_atom_moved_in_this_functional": true, "nearest_atoms_Å": {"Al": [1.91, 1.97, 2.58, 2.76]}, "largest_move_of_a_host_atom_Å": 0.38, "the_cell's_moment_μB": 0, "highest_filled_orbital": {"eV": -0.07, "percent_on_the_guest": 0}, "lowest_empty_orbital": {"eV": 2.72, "percent_on_the_guest": 0}}}}, "DD-RSH-CAM": {"moments_and_shares": "Hirshfeld's and Voronoi's, in our DFT code", "by_charge": {"+1": {"nearest_atoms_Å": {"Al": [1.71, 3.03], "As": [2.12, 2.99]}, "largest_move_of_a_host_atom_Å": 0.79, "the_cell's_moment_μB": 0, "highest_filled_orbital": {"eV": -0.28, "percent_on_the_guest": 0}, "lowest_empty_orbital": {"eV": 2.28, "percent_on_the_guest": 8}}, "-1": {"nearest_atoms_Å": {"Al": [1.9, 1.96, 2.59, 2.74]}, "largest_move_of_a_host_atom_Å": 0.39, "the_cell's_moment_μB": 0, "highest_filled_orbital": {"eV": -0.07, "percent_on_the_guest": 0}, "lowest_empty_orbital": {"eV": 2.85, "percent_on_the_guest": 0}}}}}, "structure": {"host": {"relaxed_in": "r²SCAN", "relaxed_by": "our DFT code", "cell": {"a": 5.679}, "sites": [["Al", "4a", 0, 0, 0], ["As", "4c", 0.25, 0.25, 0.25]], "starting_structure": "a measured one from the Crystallography Open Database"}, "defect_in_r²SCAN": {"supercell_vectors_Å": [[-8.518, 0.0, 8.518], [0.0, 8.518, 8.518], [-8.518, 8.518, 0.0]], "the_16_nearest_atoms_from_the_guest_by_charge_Å": {"+1": [["Al", -0.72, 1.43, 0.7], ["As", 1.52, -0.27, -1.53], ["As", -2.1, -0.05, 2.08], ["Al", 2.56, -1.53, 0.36], ["Al", -0.38, -1.53, -2.58], ["As", 0.96, -2.77, 1.77], ["As", 0.97, 2.73, 1.84], ["As", -1.79, -2.76, -0.98], ["As", -1.86, 2.73, -0.99], ["Al", -0.47, -1.45, 3.29], ["Al", -3.31, -1.44, 0.45], ["Al", 2.45, 1.73, -2.47], ["As", 3.84, -0.04, 1.82], ["Al", 2.39, 1.32, 3.27], ["As", -1.84, -0.04, -3.86], ["Al", -3.28, 1.32, -2.41]], "-1": [["Al", -1.12, 0.96, -1.21], ["Al", 1.25, 0.98, 1.17], ["Al", -1.37, -1.7, 1.38], ["Al", 1.52, -1.75, -1.5], ["As", 0.06, 2.77, -0.04], ["As", -2.86, -0.31, -0.01], ["As", 0.03, -0.31, 2.87], ["As", 0.1, -0.32, -2.94], ["As", 2.95, -0.31, -0.07], ["As", 0.06, -3.13, -0.05], ["Al", -1.38, 4.04, 1.4], ["As", -2.68, 2.42, -2.78], ["Al", 1.5, 4.04, -1.48], ["Al", -4.23, 1.13, 1.39], ["Al", -1.37, 1.13, 4.24], ["As", 2.82, 2.43, 2.71]]}}}, "notes": {"on all the methods": ["Charges from +1 to −1 were calculated, in a supercell of 54 atoms whose images lie 12.0 Å apart. There, at one mean-value k-point, away from Γ, VASP relaxed 41 defect structures with PBEsol, and then, with r²SCAN, the best at each charge that the defect held. A relaxation stops, often at its first step in the second functional, once it is predicted to gain under 4 meV more in the first or 8 meV in the second (16 after its first step), and that gain is counted. One that runs out of steps may have up to 50 meV left. The size correction (after Kumagai and Oba) uses a static permittivity of 10.3. Of the structures in PBEsol, 24 began from random places, at charges of +1 and −1, and two of these came to no usable end. Where PBEsol left other forms near the best there, the lowest few were relaxed in r²SCAN too. Last, three in PBEsol began from the best structure of a nearby charge, which led to a lower state at a charge of −1. That stage, with its finds carried to nearby charges, lowered the first supercell's own state by 0.06 eV at −1. Since the first supercell's size can decide between close structures, three more of them, at a charge of +1, were relaxed in r²SCAN in a larger one too. No clearly lower state came of that.", "Only its likeliest places and some random ones were calculated, so a lower one may have been missed.", "A guest that takes a host atom's site, and leaves that atom between the others, can count as this defect too, but the search often misses such forms. The values aren't compared with those of the two as separate defects, which may cost less.", "Only the nearest neighbours are listed, so longer bonds may be left out.", "Every value leaves out spin–orbit coupling, which in r²SCAN narrows the host's gap by 0.09 eV (5%).", "The host was relaxed with its symmetry kept. On a coarser k-mesh that both codes took, VASP's gap with the supercell's PAW files differs from our DFT code's in HSE06 by +0.011 eV (+0.5%), and in DD-RSH-CAM by +0.055 eV (+2.5%). The conduction-band bottom is set by our DFT code's gap, so depths below it from VASP's cells would change by as much against VASP's own.", "DD-RSH-CAM's share of exact exchange comes from the electronic permittivity in r²SCAN, and wasn't made self-consistent. Fitted to the screening in the random-phase approximation on r²SCAN's bands, its inverse range is 1.19 Å⁻¹.", "The search can still miss a lower structure. In 91 settled defects of a random sample, twelve further random starting structures at each charge that they held lowered the least energy at some Fermi level by over 0.1 eV in 11, in r²SCAN's first supercell. The median of those falls was 0.4 eV (17% of the gap), and the largest 1.9 eV. Counting unstable charges too, 27 of 424 states fell by over 0.1 eV. This record's values include no such further random structures.", "At a charge of −1, the search's last stage replaced its earlier state, for a gain of under 0.5 eV. That earlier state could still be the lower in a larger supercell or a hybrid.", "To scale any error here, 0.1 eV is 4.8% of this crystal's gap in HSE06. The tests and other runs of ours that the methods' notes cite mostly used earlier builds of the programs."], "on r²SCAN": ["Aligned by the mean electrostatic potential, HSE06's valence-band top lies 0.24 eV below r²SCAN's, and its conduction-band bottom 0.05 eV above r²SCAN's, whose gap is 1.81 eV with the supercell's settings. Unless it is said below, a deep level stays put while those edges move, so its depth changes by that edge's shift.", "With r²SCAN, VASP also relaxed the states that are stable or nearly so in a larger supercell, of 128 atoms whose images lie 16.1 Å apart, and corrected them likewise. That changed their energies by +0.18 eV at +1, 0.00 eV at 0 and −0.02 eV at −1. The results include those changes, while the structures are the first cell's. Any other charge takes the change of the nearest one that was repeated. Counting from the valence-band top, the first cell alone gave (+1/−1) at 0.52 eV. A still larger cell might move (+1/−1) by up to as much again, either way.", "The level (+1/−1) takes more than one electron at once (negative U), and there the charge 0 lies 0.32 eV higher by a hydrogen-like estimate.", "At a charge of −1, it has 2 Al at 1.91 to 1.97 Å. At a charge of +1, it has 1 Al at 1.75 Å, and one As atom has moved 0.8 Å away from it.", "From its element at 0 K, whatever else that would form, it costs 4.75 eV less.", "F₂ is taken as no richer than at 1000 K and 1 bar, and all else is at 0 K.", "The chemical potentials rest on energies at 0 K in r²SCAN, by our DFT code, of the elements, the host and any competing phases, each relaxed within its symmetry and searched for lower magnetic states in small cells. Those phases were picked from lists of known and predicted crystals by earlier calculations and learned potentials' estimates, so one may have been missed. Unmeasured cells that seem to be only the host with a little of the guest weren't counted."], "on HSE06": ["Our DFT code then relaxed the perfect cell and three of the defect's structures in HSE06, on the same lattice. The perfect cell's atoms hardly moved. The valence-band top is the perfect cell's highest level, moved by HSE06's step from its k-point to the true top, and the gap of 2.1 eV is HSE06's by our DFT code.", "At each structure's end our DFT code searched for a lower electronic state, with the net spin free. The atoms were held in that search, so it can miss a state that is lower only once they have moved. For the states that count it found none more than 0.03 eV lower.", "With r²SCAN, VASP also relaxed the states that are stable or nearly so in a larger supercell, of 128 atoms whose images lie 16.1 Å apart, and corrected them likewise. That changed their energies by +0.18 eV at +1, 0.00 eV at 0 and −0.02 eV at −1. HSE06 wasn't run in that cell, and its energies at those charges are given the same changes. A still larger cell might move a level by up to as much again, either way. Any other charge takes the change of the nearest one that was repeated.", "As the Fermi level rises through the gap, the defect's charge goes from +1 to −1. (+1/−1) lies 0.43 eV above the valence-band top and 1.66 eV below the conduction-band bottom. It takes more than one electron at once (negative U), and there the charge 0 lies 0.34 eV higher by a hydrogen-like estimate.", "Counting from the valence-band top, the study from r²SCAN's energies, in the same gap, has (+1/−1) at 0.42 eV.", "At a charge of −1, it has 2 Al at 1.91 to 1.97 Å. At a charge of +1, it has 1 Al at 1.74 Å, and one As atom has moved 0.8 Å away from it.", "The defect's own relaxation in HSE06 gained 0.01 eV at +1, 0.01 eV at 0 and 0.00 eV at −1."], "on DD-RSH-CAM": ["Our DFT code then relaxed the perfect cell and three of the defect's structures in DD-RSH-CAM, on the same lattice. The perfect cell's atoms hardly moved. The valence-band top is the perfect cell's highest level, moved by DD-RSH-CAM's step from its k-point to the true top, and the gap of 2.2 eV is DD-RSH-CAM's by our DFT code. DD-RSH-CAM's share of exact exchange falls from 100% at short range to 12% at long range, which is the inverse of the crystal's electronic permittivity, and is half way between at 0.4 Å.", "At each structure's end our DFT code searched for a lower electronic state, with the net spin free. The atoms were held in that search, so it can miss a state that is lower only once they have moved. For the states that count it found none more than 0.03 eV lower.", "With r²SCAN, VASP also relaxed the states that are stable or nearly so in a larger supercell, of 128 atoms whose images lie 16.1 Å apart, and corrected them likewise. That changed their energies by +0.18 eV at +1, 0.00 eV at 0 and −0.02 eV at −1. DD-RSH-CAM wasn't run in that cell, and its energies at those charges are given the same changes. A still larger cell might move a level by up to as much again, either way. Any other charge takes the change of the nearest one that was repeated.", "As the Fermi level rises through the gap, the defect's charge goes from +1 to −1. (+1/−1) lies 0.52 eV above the valence-band top and 1.72 eV below the conduction-band bottom. It takes more than one electron at once (negative U), and there the charge 0 lies 0.42 eV higher by a hydrogen-like estimate.", "Counting from the valence-band top, the study from r²SCAN's energies, in HSE06's gap of 2.1 eV, has (+1/−1) at 0.42 eV. That puts (+1/−1) 1.67 eV below HSE06's conduction-band bottom.", "At a charge of −1, it has 2 Al at 1.90 to 1.96 Å. At a charge of +1, it has 1 Al at 1.71 Å, and one As atom has moved 0.8 Å away from it.", "The defect's own relaxation in DD-RSH-CAM gained 0.04 eV at +1, 0.04 eV at 0 and 0.01 eV at −1."]}, "run_times": ["HSE06 single point, with a search for lower states, in our DFT code (54 atoms): 406 s on 8 vCPUs (Intel Xeon).", "HSE06 relaxation, with a search for lower states, in our DFT code, 4 runs (54 to 55 atoms): 158 to 917 s each on 8 vCPUs (AMD EPYC, Intel Xeon).", "HSE06 band edges of the host in our DFT code (2 atoms): 30 s on 16 vCPUs (Intel Xeon).", "DD-RSH-CAM single point, with a search for lower states, in our DFT code (54 atoms): 448 s on 8 vCPUs (AMD EPYC).", "DD-RSH-CAM relaxation, with a search for lower states, in our DFT code, 4 runs (54 to 55 atoms): 202 to 1,311 s each on 8 vCPUs (AMD EPYC, Intel Xeon).", "DD-RSH-CAM band edges of the host in our DFT code (2 atoms): 32 s on 16 vCPUs (Intel Xeon).", "HSE06 single point of a reference in our DFT code (2 atoms): 5 s on 8 vCPUs (AMD EPYC).", "r²SCAN single point, with a search for lower states, in our DFT code, 3 runs (54 to 55 atoms): 41 to 121 s each on 8 vCPUs (AMD EPYC, Intel Xeon).", "r²SCAN single point of a reference in our DFT code (2 atoms): 5 s on 8 vCPUs (AMD EPYC)."]}